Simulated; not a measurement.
{"material": "amorphous SiO₂/largely crystalline HfO₂ with an oxide layer of 75% Yb and 25% Sr", "family": "dipole layers between amorphous silica and largely crystalline hafnia", "design": {"dopant": "Yb", "codopant": "Sr", "share": 25}, "added_cations_1e14_per_cm2": {"Sr": 1.81, "Yb": 5.44}, "method": "Learned potentials made this structure. NEP89 quenched the two films, and PET-MAD relaxed them, and then, with every mass set to 25 u, melted the middle of the stack at 5000 K, held it at 3200 K for 4.5 ps, cooled it to 1400 K in 9 ps and then to 100 K, and relaxed it. r²SCAN in VASP at 420 eV (PAW, Γ point, dipole correction) then relaxed it for up to 12 steps, towards 0.12 eV/Å. Atoms tagged 0 stayed where the potentials put them, and those tagged 2 moved as one body. A threshold shift is the vacuum step of a blank, which is the same stack with a layer of HfO₂, less this stack's. The learned potential is poor for open 4f shells, so it melted Lu in place of Yb, and only the DFT relaxation tells the two apart. There Yb is trivalent, with its 4f electrons held in the core, so their levels are left out of the gap. Our DFT code has no PAW file of Eu, Gd or Yb with 4f in the core, so VASP calculated these cells. The undoped ones are our DFT code's.", "check_against_measurements": "This method missed its check: for six elements, differences between mean shifts were 0.32 V off, where 0.25 was allowed and predicting no change gives 0.44. That supports a large change's direction, and not its size. The other quantities are unchecked. Measured with Sr alone, in other stacks: the most negative of five caps of unknown dose (Kirsch et al., Applied Physics Letters, 2008), whose shifts were 0.25 to 0.6 V in size (Sivasubramani et al., VLSI Symposium 2007). No measured shift was compared for Yb.", "limits": "There is no silicon channel, gate metal or fixed charge, and the layer was put at the interface by hand. The potentials have no explicit long-range electrostatics. PET-MAD's energies favour large dipoles more than r²SCAN's do, so it probably exaggerates differences between layers. The slab's free faces can set its gap. The melt's height is fixed by an assumed volume for each oxide, which the added thickness mostly repeats.", "note": "This is one small glass. Its step scatters from glass to glass by 0.6 to 1.2 V, depending on the layer, so only the mean of many is a prediction. A state's shares are of its weight inside VASP's PAW spheres, and another division would give other shares.", "zero_of_the_shifts": "The blank only adds HfO₂ to HfO₂, which should shift nothing, yet its vacuum step lies 0.26 ± 0.05 V from that of the stack with no layer, for an unknown cause. So the zero of these shifts is unsure by about that much, and those from the blank were mostly more negative than the measured ones.", "threshold_shift_of_all_cells_V": {"mean": -0.468, "standard_error": 0.078, "cells": 127, "mean_from_the_stack_with_no_layer": -0.205}, "r2SCAN": {"vacuum_step_hafnia_less_silica_eV": -0.983, "slab_gap_eV": 4.134, "highest_filled_state_shares": {"O": 0.93, "Si": 0.0, "Hf": 0.02, "Yb": 0.05, "Sr": 0.0}, "lowest_empty_state_shares": {"O": 0.16, "Si": 0.0, "Hf": 0.84, "Yb": 0.0, "Sr": 0.0}, "threshold_shift_V": -0.794, "largest_force_left_eV_per_angstrom": 0.071, "dopants": {"Sr": {"effective_coordination_number": 5.79, "oxygen_bond_angstrom": 2.568, "share_of_its_oxygens_on_Si": 0.79, "share_of_its_oxygens_on_Hf": 0.29}, "Yb": {"effective_coordination_number": 5.46, "oxygen_bond_angstrom": 2.216, "share_of_its_oxygens_on_Si": 0.71, "share_of_its_oxygens_on_Hf": 0.46}}, "Si_O_Si_bridges": 37, "oxygens_on_one_Si": 22, "O_O_bonds": 0}, "structure_from_the_learned_potentials": {"cell_angstrom": [10.5, 10.5, 30.0], "elements": "O O Si O Si Si Si O O O O Si O O O O O O O Si O Si O Si O Si Si O O Si O Si O O O O O Si O O Si O Si Si O O Si O O O O Si Si O O O Si O Si O O O O O O O O Si O Si Si O O O O O Hf O O Hf Hf Hf O O Hf O O O O O Hf O O Hf Hf Hf Hf O O O O O Hf O Hf O O O Hf O O O O O O O Hf Hf Hf Hf Hf O Hf Hf O O O O O O Hf O O Hf O O O Hf O O Hf O O O O Yb Yb Yb O O O O Yb Sr Yb O O O O O Sr Yb O", "tags": "1010111001001001011010101001001001000011101110100000010011100111011000101121211111112112222112121211112112212112222211111121211111112111122111111111111111111111111", "positions_angstrom": [[3.362, 1.337, 10.229], [4.858, 1.587, 7.895], [4.834, 6.649, 9.818], [4.294, 5.002, 6.974], [7.539, 1.933, 13.761], [3.558, 0.914, 11.793], [1.301, 6.777, 16.087], [9.667, 4.363, 6.378], [8.791, 8.791, 8.521], [2.17, 0.728, 12.58], [9.619, 6.216, 8.041], [8.195, 3.984, 6.999], [4.06, 5.517, 10.672], [8.882, 0.385, 5.427], [7.023, 5.058, 6.643], [9.354, 4.062, 11.009], [2.601, 3.229, 6.162], [4.21, 2.268, 12.447], [6.885, 4.598, 10.891], [2.325, 1.642, 6.263], [0.709, 6.066, 12.46], [7.65, 1.052, 6.272], [0.012, 9.801, 15.809], [9.894, 7.629, 8.778], [1.926, 9.803, 17.84], [5.708, 5.776, 7.23], [1.197, 8.036, 6.502], [8.809, 7.219, 12.286], [0.794, 8.129, 8.099], [0.125, 5.529, 6.948], [5.541, 7.799, 10.736], [8.999, 10.402, 8.527], [2.305, 1.253, 7.866], [2.202, 8.016, 15.554], [0.942, 1.291, 5.52], [7.701, 0.554, 7.824], [5.988, 5.991, 8.818], [3.509, 1.893, 8.773], [6.952, 10.037, 11.092], [9.192, 0.367, 10.064], [0.714, 4.974, 13.753], [0.524, 9.231, 5.649], [5.749, 9.109, 11.639], [0.95, 0.2, 16.844], [6.273, 1.012, 14.156], [8.339, 3.732, 8.596], [6.001, 7.135, 14.091], [3.242, 3.494, 8.782], [4.696, 9.592, 7.339], [5.389, 7.23, 6.569], [7.774, 2.646, 6.22], [4.857, 0.524, 6.637], [4.173, 8.086, 7.246], [5.505, 5.919, 13.208], [3.883, 7.493, 8.74], [3.593, 0.827, 5.654], [8.013, 3.646, 10.197], [4.442, 10.051, 11.72], [10.346, 7.456, 11.962], [1.544, 5.079, 7.608], [6.196, 0.616, 5.739], [8.415, 1.164, 12.589], [1.523, 3.724, 13.12], [10.394, 7.33, 10.295], [0.556, 6.672, 5.881], [7.372, 2.144, 10.433], [7.041, 3.443, 13.381], [10.387, 0.167, 6.007], [2.803, 8.039, 6.386], [2.924, 4.26, 7.377], [7.982, 0.788, 11.08], [10.269, 0.291, 7.617], [5.107, 2.81, 21.472], [8.684, 0.949, 21.752], [6.225, 4.564, 22.75], [7.968, 6.349, 19.995], [1.95, 6.31, 23.726], [5.139, 7.771, 15.322], [2.572, 3.114, 17.901], [2.018, 6.311, 19.635], [6.156, 6.235, 18.744], [8.393, 7.674, 16.209], [5.68, 3.294, 16.896], [0.568, 4.872, 19.599], [9.635, 1.062, 23.504], [5.843, 4.422, 19.504], [10.284, 9.967, 20.044], [6.223, 1.064, 22.757], [8.421, 2.812, 23.851], [3.28, 8.062, 23.688], [7.113, 6.316, 22.131], [5.535, 8.122, 18.8], [7.416, 6.297, 17.244], [1.95, 9.808, 23.73], [4.176, 8.06, 21.824], [7.114, 2.813, 22.132], [1.894, 2.993, 19.736], [8.419, 6.306, 23.847], [4.547, 5.997, 17.475], [3.667, 10.292, 14.51], [5.185, 1.297, 19.38], [3.153, 4.638, 20.008], [9.637, 4.562, 23.491], [2.526, 1.03, 20.103], [6.404, 2.757, 18.639], [3.276, 1.06, 23.677], [0.199, 2.804, 22.788], [3.131, 8.09, 19.775], [7.114, 9.814, 22.135], [7.769, 2.615, 20.24], [2.721, 6.405, 21.814], [8.419, 9.808, 23.857], [0.198, 6.309, 22.791], [0.197, 9.808, 22.799], [6.223, 8.064, 22.758], [0.91, 4.557, 24.564], [4.21, 4.582, 21.812], [4.103, 1.091, 21.694], [9.117, 8.186, 19.778], [9.167, 4.254, 19.756], [3.908, 4.163, 16.855], [10.289, 0.922, 17.772], [9.636, 8.062, 23.5], [5.482, 9.905, 14.988], [3.278, 4.564, 23.676], [1.993, 6.485, 17.571], [8.619, 8.711, 17.942], [2.694, 9.676, 21.83], [5.126, 9.965, 17.001], [8.299, 3.72, 18.091], [5.997, 10.082, 18.847], [5.154, 9.802, 21.1], [0.91, 1.062, 24.573], [9.084, 0.997, 19.613], [8.588, 8.074, 21.784], [1.518, 5.514, 15.076], [8.613, 4.547, 21.734], [1.949, 2.809, 23.724], [0.909, 8.056, 24.572], [7.639, 9.785, 20.128], [1.764, 9.644, 19.879], [0.533, 7.648, 19.906], [10.363, 2.536, 19.922], [2.662, 2.891, 21.808], [9.668, 4.712, 14.099], [8.683, 0.393, 16.316], [3.836, 8.064, 17.126], [2.712, 2.229, 14.189], [6.035, 8.584, 13.186], [5.238, 6.38, 21.139], [3.77, 3.812, 15.004], [7.549, 9.339, 15.488], [1.622, 9.672, 14.152], [7.864, 4.298, 15.789], [5.181, 4.196, 12.126], [1.692, 1.105, 15.727], [7.533, 0.913, 18.129], [0.602, 8.67, 12.632], [7.471, 6.632, 14.595], [8.49, 2.029, 15.071], [1.366, 4.495, 10.721], [8.234, 5.264, 12.599], [10.213, 6.962, 16.178]]}, "structure_after_r2SCAN": {"cell_angstrom": [10.5, 10.5, 30.0], "elements": "O O Si O Si Si Si O O O O Si O O O O O O O Si O Si O Si O Si Si O O Si O Si O O O O O Si O O Si O Si Si O O Si O O O O Si Si O O O Si O Si O O O O O O O O Si O Si Si O O O O O Hf O O Hf Hf Hf O O Hf O O O O O Hf O O Hf Hf Hf Hf O O O O O Hf O Hf O O O Hf O O O O O O O Hf Hf Hf Hf Hf O Hf Hf O O O O O O Hf O O Hf O O O Hf O O Hf O O O O Yb Yb Yb O O O O Yb Sr Yb O O O O O Sr Yb O", "tags": "1010111001001001011010101001001001000011101110100000010011100111011000101121211111112112222112121211112112212112222211111121211111112111122111111111111111111111111", "positions_angstrom": [[3.352, 1.337, 10.221], [4.858, 1.587, 7.895], [4.856, 6.68, 9.826], [4.294, 5.002, 6.974], [7.624, 2.077, 13.735], [3.607, 0.962, 11.778], [1.455, 6.876, 16.044], [9.667, 4.363, 6.378], [8.791, 8.791, 8.521], [2.228, 0.831, 12.597], [9.619, 6.216, 8.041], [8.195, 3.984, 6.999], [4.086, 5.578, 10.721], [8.882, 0.385, 5.427], [7.023, 5.058, 6.643], [9.347, 4.183, 10.987], [2.601, 3.229, 6.162], [4.301, 2.31, 12.398], [6.868, 4.666, 10.894], [2.325, 1.642, 6.263], [0.798, 6.182, 12.42], [7.65, 1.052, 6.272], [0.178, 9.987, 15.698], [9.894, 7.629, 8.778], [2.07, 10.004, 17.748], [5.708, 5.776, 7.23], [1.197, 8.036, 6.502], [8.89, 7.374, 12.274], [0.794, 8.129, 8.099], [0.125, 5.529, 6.948], [5.58, 7.856, 10.706], [8.999, 10.402, 8.527], [2.305, 1.253, 7.866], [2.347, 8.119, 15.512], [0.942, 1.291, 5.52], [7.701, 0.554, 7.824], [5.988, 5.991, 8.818], [3.509, 1.893, 8.773], [6.948, 10.128, 11.024], [9.205, 0.416, 10.048], [0.79, 5.091, 13.692], [0.524, 9.231, 5.649], [5.783, 9.175, 11.597], [1.1, 0.394, 16.753], [6.376, 1.178, 14.227], [8.339, 3.732, 8.596], [6.158, 7.304, 14.076], [3.242, 3.494, 8.782], [4.696, 9.592, 7.339], [5.389, 7.23, 6.569], [7.774, 2.646, 6.22], [4.857, 0.524, 6.637], [4.173, 8.086, 7.246], [5.748, 6.072, 13.156], [3.883, 7.493, 8.74], [3.593, 0.827, 5.654], [8.003, 3.724, 10.198], [4.448, 10.076, 11.695], [10.431, 7.558, 11.934], [1.544, 5.079, 7.608], [6.196, 0.616, 5.739], [8.423, 1.248, 12.553], [1.61, 3.843, 13.062], [10.438, 7.342, 10.277], [0.556, 6.672, 5.881], [7.375, 2.219, 10.422], [7.101, 3.574, 13.354], [10.387, 0.167, 6.007], [2.803, 8.039, 6.386], [2.924, 4.26, 7.377], [7.991, 0.863, 11.047], [10.269, 0.291, 7.617], [5.405, 3.032, 21.417], [8.998, 1.186, 21.614], [6.543, 4.8, 22.597], [8.23, 6.608, 19.91], [2.268, 6.546, 23.573], [5.267, 7.912, 15.3], [2.789, 3.349, 17.811], [2.27, 6.517, 19.573], [6.365, 6.445, 18.715], [8.568, 7.844, 16.17], [5.814, 3.596, 16.884], [0.828, 5.102, 19.575], [9.953, 1.298, 23.351], [6.17, 4.626, 19.539], [10.534, 10.208, 19.913], [6.541, 1.3, 22.604], [8.739, 3.048, 23.698], [3.598, 8.298, 23.535], [7.431, 6.552, 21.978], [5.852, 8.342, 18.739], [7.631, 6.495, 17.229], [2.268, 10.044, 23.577], [4.489, 8.299, 21.691], [7.431, 3.049, 21.979], [2.139, 3.22, 19.648], [8.737, 6.542, 23.694], [4.755, 6.203, 17.483], [3.79, 10.404, 14.481], [5.415, 1.541, 19.355], [3.429, 4.863, 19.893], [9.955, 4.798, 23.338], [2.753, 1.249, 19.99], [6.624, 2.99, 18.558], [3.594, 1.296, 23.524], [0.516, 3.04, 22.635], [3.38, 8.311, 19.541], [7.431, 10.05, 21.982], [8.046, 2.814, 20.099], [3.024, 6.669, 21.669], [8.736, 10.044, 23.704], [0.516, 6.545, 22.638], [0.515, 10.044, 22.646], [6.54, 8.3, 22.605], [1.228, 4.793, 24.411], [4.539, 4.802, 21.655], [4.398, 1.333, 21.51], [9.395, 8.438, 19.651], [9.433, 4.463, 19.619], [4.046, 4.433, 16.737], [10.421, 1.123, 17.643], [9.953, 8.298, 23.347], [5.595, 10.05, 14.981], [3.596, 4.8, 23.523], [2.2, 6.548, 17.49], [8.887, 8.964, 17.826], [2.995, 9.872, 21.68], [5.238, 10.146, 16.983], [8.515, 3.927, 17.987], [6.207, 10.307, 18.766], [5.447, 10.023, 20.965], [1.228, 1.298, 24.42], [9.326, 1.224, 19.463], [8.897, 8.334, 21.649], [1.614, 5.612, 15.018], [8.922, 4.758, 21.59], [2.267, 3.045, 23.571], [1.227, 8.292, 24.418], [7.909, 10.028, 19.989], [1.998, 9.854, 19.775], [0.803, 7.89, 19.81], [10.616, 2.761, 19.754], [2.968, 3.119, 21.664], [9.736, 4.862, 14.007], [8.815, 0.544, 16.217], [3.989, 8.24, 17.12], [2.823, 2.382, 14.134], [6.138, 8.727, 13.152], [5.536, 6.626, 21.002], [3.954, 3.996, 14.878], [7.65, 9.478, 15.462], [1.758, 9.751, 14.099], [8.017, 4.484, 15.727], [5.205, 4.3, 12.218], [1.852, 1.322, 15.681], [7.69, 1.145, 18.013], [0.731, 8.768, 12.568], [7.626, 6.812, 14.593], [8.636, 2.203, 14.994], [1.352, 4.6, 10.65], [8.234, 5.431, 12.553], [10.372, 7.08, 16.19]]}, "run_times": ["melt and quench of 2 cells with the learned potential PET-MAD, 64 runs (163 atoms): 2,283 to 5,986 s each on 4 vCPUs (AMD EPYC, Intel Xeon).", "r²SCAN relaxation in VASP, 127 runs (163 atoms): 1,312 to 5,011 s each on 16 vCPUs (AMD EPYC, Intel Xeon).", "HSE06 single point in VASP, 4 runs (163 atoms): 970 to 1,998 s each on 16 vCPUs (AMD EPYC)."]}